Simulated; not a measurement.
{"formula": "TiF4", "space_group": "Pnma", "property": "point defect", "of": {"defect": "F vacancy", "site": ["F", "4c", 0.296, 0.25, 0.4189]}, "method": {"name": "r²SCAN+rVV10 supercell at one k-point, searched from several starting structures in PBEsol, corrected for its size, and set against HSE06's band edges", "program": "VASP 6.6.1, with our DFT code for the band edges and the permittivity, and pydefect 0.10.1 for the correction", "known_error": "Seven anion vacancies' levels were 0.6 eV from measured ones on average; formation energies were 0.5 eV off for Schottky and Frenkel pairs, nearly all in halides, and a like calculation of neutral oxygen vacancies was 0.8 eV off."}, "notes": ["The remaining notes are on the crystal's structure and ground state.", "A real form can lie above another if it is made at high pressure or temperature. DFT can also misrank two forms, as r²SCAN puts rutile above anatase, and hcp Co above bcc.", "The gap of a halide in r²SCAN+rVV10 is typically 25 to 35% too narrow, by our tests."], "caution": "Some of these results are doubtful; see the notes after them.", "values": {"host_band_gap_eV": 6.46, "stable_charges": [1, 0], "further_charges_may_be_stable": true, "transition_levels": [{"charges": "+1/0", "above_valence_band_eV": 5.13, "below_conduction_band_eV": 1.33}], "formation_energy_with_fermi_level_at_valence_band_top_eV": {"+1": -4.25, "0": 0.88}, "formation_energy_with_fermi_level_in_mid_gap_eV": -1.02, "growth_for_these_energies": {"favours_the_defect": "most", "chemical_potentials_from_elements_at_0_K_eV": {"F": -3.56}, "in_equilibrium_with": ["solid TiF₃ from the Materials Project"]}, "opposite_growth": {"chemical_potentials_from_elements_at_0_K_eV": {"F": -1.09}, "in_equilibrium_with": ["F₂ gas at 1000 K and 1 bar"], "adds_to_formation_energy_eV": 2.47}, "unpaired_electrons": {"+1": 0, "0": 1}, "capture_of_a_carrier": {"charge_before": 0, "captures": "hole", "zero_phonon_line_eV": 5.13, "relaxation_energy_eV": 1.1, "mean_phonon_energy_meV": 79, "huang_rhys_factor": null, "classical_barrier_to_nonradiative_capture_eV": 3.69, "emission_peak_if_radiative_eV": 4.03, "emission_width_at_300_K_eV": 0.73}}, "structure": {"cell": {"a": 22.131, "b": 3.859, "c": 9.401}, "sites": [["Ti", "4c", 0.0732, 0.25, 0.1434], ["Ti", "4c", 0.0983, 0.25, 0.5522], ["Ti", "4c", 0.2366, 0.25, 0.297], ["F", "4c", 0.0242, 0.25, 0.6169], ["F", "4c", 0.0694, 0.25, 0.3549], ["F", "4c", 0.0895, 0.25, 0.9633], ["F", "4c", 0.1386, 0.25, 0.7114], ["F", "4c", 0.1606, 0.25, 0.1847], ["F", "4c", 0.1769, 0.25, 0.4511], ["F", "4c", 0.2715, 0.25, 0.7992], ["F", "4c", 0.2753, 0.25, 0.1348], ["F", "4c", 0.296, 0.25, 0.4189], ["F", "4c", 0.3997, 0.25, 0.0345], ["F", "4c", 0.4218, 0.25, 0.6605], ["F", "4c", 0.4943, 0.25, 0.365]], "relaxed_in": "r²SCAN+rVV10", "starting_structure": "a calculated one from the Materials Project"}, "ground_state": {"method": "r²SCAN+rVV10", "program": "our DFT code", "energy_above_hull_meV_per_atom": 9, "magnetic_order": "none"}, "notes_on_the_results": {"notes": ["Charges from +1 to −1 were calculated, in a supercell of 180 atoms whose images lie 9.4 Å apart. There, at one mean-value k-point, away from Γ, VASP relaxed six defect structures with PBEsol, and then, with r²SCAN+rVV10, the best at each charge that the defect held. A relaxation stops, often at its first step in the second functional, once it is predicted to gain under 4 meV more in the first or 8 meV in the second, and that gain is counted. One that runs out of steps may have up to 50 meV left. The size correction (after Kumagai and Oba) uses a static permittivity of 5 to 22 by axis. Of three sites it is on the one that is lowest at a charge of +1, by 0.06 and 0.73 eV in PBEsol. Its other charges were started only there, and on another site its levels may differ. Of the twelve sites that F has, only three were calculated.", "Aligned by the mean electrostatic potential, HSE06's valence-band top lies 1.03 eV below r²SCAN+rVV10's, and its conduction-band bottom 0.65 eV above r²SCAN+rVV10's, whose gap is 4.78 eV with the supercell's settings. Unless it is said below, a deep level stays put while those edges move, so its depth changes by that edge's shift.", "It isn't clear whether one of its orbitals shifts with a band edge from r²SCAN to HSE06, which leaves its acceptor level (between 6.04 and 6.46 eV above the valence-band top) unsettled.", "At a charge of +1, its nearest Ti (at first 1.74 Å away) moves about 0.4 Å outwards. At a charge of 0, with one unpaired electron and 68% of the atoms' spin on one Ti, one F atom nearby moves 1.2 Å, to lie between two empty sites, and then has 1 Ti at 1.76 Å. At a charge of −1, its nearest Ti (at first 1.74 Å away) moves about 0.4 Å outwards.", "At a charge of 0 the defect can capture a hole from the valence-band top, which frees 5.13 eV. The atoms then move, by 6.1 amu^½ Å in mass-weighted distance, and give 1.10 eV to phonons, so the emission peaks at 4.03 eV. Of that relaxation, 0.37 eV is the correction for the cell's size, mostly for the ions' polarisation beyond it. The motion and its forces are only those within the cell. By the forces that set off that motion, the phonons' mean energy is 79 meV, and so the Huang–Rhys factor is 14. That makes the band 0.70 eV wide at half its height in the cold, and 0.73 eV at 300 K. The two states' parabolas cross 3.7 eV up, which is the classical barrier to capture without light. Any error in HSE06's gap passes into these energies. Stiff modes rule the phonons' mean energy, and far softer ones the atoms' motion, so that Huang–Rhys factor can't be trusted. The hole is taken from its band's edge, though by this method it first traps itself in this crystal, by 1.95 eV, which would lower the zero-phonon line by as much. In our tests in GaN, this method's emission peaks were 0.15 to 0.9 eV too low.", "The energy at a charge of −1 turns on whether one of its orbitals shifts with a band edge from r²SCAN to HSE06, so neither that nor its levels are settled. Whether a charge more negative than 0 is stable isn't known, since that turns on an energy that this method can't give.", "These numbers aren't settled, and are only for information. With the Fermi level at the valence-band top, the formation energy came out at 6.92 eV at a charge of −1. Counted from the valence-band top, the runs put the level (0/−1) at 6.04 eV.", "F₂ is taken as no richer than at 1000 K and 1 bar, and all else is at 0 K. With the Fermi level less than 4.25 eV above the valence-band top its energy is below zero, so it would form until it had pushed the Fermi level back.", "Only the nearest neighbours are listed, so longer bonds may be left out. HSE06 often makes so wide a gap too narrow, by a few tenths of an eV or, in the widest, by over 2 eV, so levels may lie further from one edge or both than is given, and one just inside the true gap may be missed. The edges' error also passes into the formation energies of charged states, and of those with a shallow or localised carrier.", "The remaining notes are on the crystal's structure and ground state.", "The crystal lies 9 meV per atom above another structure of this formula, one from our own calculations in space group P-42_1m."]}, "run_times": {"this_property": ["Our DFT code, r²SCAN single point (60 atoms, 12 k-points): 35 s on 4 vCPUs (AMD EPYC).", "Our DFT code, r²SCAN single point (60 atoms, 48 k-points): 28 s on 16 vCPUs (AMD EPYC).", "Our DFT code, r²SCAN single point with band energies, 3 runs (60 atoms, 12 k-points): from 11 s (bands at 6 k-points) to 40 s (bands at 49 k-points) on 16 vCPUs (AMD EPYC), summing to 65 s.", "Our DFT code, HSE06 single point with band energies (60 atoms, 10 k-points, bands at 1 k-point): 3.5 min on 32 vCPUs (AMD EPYC).", "Our DFT code, r²SCAN single point with band energies (60 atoms, 24 k-points, bands at 4 k-points): 15 s on 16 vCPUs (AMD EPYC).", "Our DFT code, r²SCAN DFPT Γ-point phonons, permittivity and Born charges with their ground state (60 atoms, 12 k-points, further k-points of its own for the field's response): 4.1 min on 16 vCPUs (AMD EPYC).", "pydefect, finite-size charge corrections, 8 runs: 3 to 6 s each on 4 vCPUs, summing to 41 s.", "Its runs, timed or not, include those on the perfect crystal, and any on an element, but not those behind its hull of competing phases."]}}